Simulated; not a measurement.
{"material": "amorphous Y₂O₃", "defect": "Cl in place of O", "method": "These results are calculated by density functional theory, in the hybrid HSE06 unless a key names another functional. The film is modelled by 6 periodic cells, with no surface, which were chosen from 12 for a low energy and a wide gap. First the learned potential PET-MAD-S 1.6 quenched them from the melt at about 600 K/ps, with springs to keep hot anions from pairing. r²SCAN then aged each by keeping whichever of over 100 local disturbances lowered it, and r²SCAN+rVV10 relaxed it to zero stress. Plain r²SCAN then relaxed its atoms once more. Each site is a random O atom of a cell. The film only relaxes about the defect, and isn't melted or annealed with it, so an impurity that was there during growth may be bonded otherwise. Our plane-wave PAW DFT code relaxed each charge at fixed volume and spin, first in r²SCAN (500 eV) from distorted starts and from the neighbouring charges' structures, and then in HSE06 (450 eV) from the best of those, at the k-point (¼, ¼, ¼), with Γ too for the band edges. Spin–orbit coupling and zero-point motion are left out. Charged cells have Kumagai and Oba's correction, and vertical levels that of Gake et al., both in our own code, with the film's dielectric constants from perturbation theory in r²SCAN, at Γ in one to three of its cells.", "known_error": "In our tests, mostly on vacancies, H and main-group guests in oxides and nitrides, a site's thermodynamic level in HSE06 moved by 0.05 eV in VASP at the same structures (root mean square), by 0.2 in a cell four times as large, and by 0.2 with 60% more starts, which moved a mean of six sites by 0.1. Most hardly moved, and a few by 1 eV or more. Those starts moved HSE06's vertical levels by 0.4 eV, and formation energies in both HSE06 and r²SCAN by 0.2, apart from two sites in Si₃N₄. Where we compared them, HSE06's gaps of such cells lay from about 1.5 eV under measured ones (SiO₂ and AlN) to about 1 over (Nb₂O₅), so whether a level near an edge is in a real film's gap isn't settled.", "check_against_measurements": "In HSE06, eleven vertical levels in amorphous oxides were 0.9 eV from measured absorption, photoemission and detrapping energies (root mean square), which misses our bar of 0.6, though an absorption also has the attraction that these leave out. The error in a change was 1.2 eV, against 2.1 for predicting none. HSE06's thermodynamic levels in two silicate glasses failed against redox potentials in melts: under 80% of pairs were in order, and changes were worse than predicting none. A melt compensates each charge and these cells don't, and the errors follow the defect's charge, by about 1 eV for each unit.", "definitions": "A level is the Fermi level at which two relaxed charges are equal in energy, whatever barrier lies between them. A vertical level keeps the atoms of its first charge, and has no attraction between electron and hole. Each method's edges are its own highest filled and lowest empty levels of the same cell with nothing added. They can be tail states, and they and the film's own traps can lie on the miscoordinated atoms that a fast quench leaves. U is the level at which a charge gains an electron less that at which it loses one. It is given only at sites where every carrier is on or beside the defect, so its mean needn't be the difference of the mean levels. A carrier counts as spread if under about half of it lies in a sphere of 15 atoms' volume. So small a cell can't hold a shallow, hydrogen-like state. A state with no unpaired electron is spin-restricted. Each method has its own state of each charge, which is the lowest that it found, except that one with a spread carrier has to be 0.7 eV lower to count, and one with a carrier trapped elsewhere 0.5 eV. Charges that weren't tried can be lower, as the film itself can trap further carriers. A bond is any contact within 0.45 Å of the covalent radii's sum that no third atom bridges at over 80°. Formation energies have the Fermi level at the method's own valence edge, and exchange atoms with Cl₂ molecules and O₂ molecules. They leave out what the glass itself gained, where undoing the defect shows a gain. An atom's spin or share is that in its Voronoi cell.", "charges_tried": ["+1", "0", "−1"], "site": "6 of 6", "place_angstrom": [5.01, 6.1, 3.46], "bonds_of_the_O_that_was_there_in_r2scan": "Y at 2.16, Y at 2.28, Y at 2.36, Y at 2.58 Å", "the_host_cells_atoms_by_number_of_bonds_in_r2scan": {"O": {"3": 6, "4": 49, "5": 8}, "Y": {"5": 8, "6": 24, "7": 10}}, "structure_before_relaxing_made_from_the_r2scan_host": {"lattice_angstrom": [[11.605, -0.215, 0.183], [-0.215, 11.305, 0.391], [0.176, 0.379, 11.772]], "positions_angstrom": {"O1": [-0.41, 0.93, 12.12], "O2": [6.47, 3.55, 2.12], "O3": [4.42, 1.13, 8.62], "O4": [11.68, 0.71, 3.46], "O5": [8.88, 2.9, -0.3], "O6": [1.23, 11.81, 10.19], "O7": [3.0, 3.74, 3.3], "O8": [2.15, 9.4, 5.01], "O9": [9.16, 2.16, 5.66], "O10": [8.47, 10.74, 4.76], "O11": [7.64, 7.24, 1.96], "O12": [4.98, 7.55, 0.39], "O13": [8.04, 4.28, 8.83], "O14": [4.86, 3.92, 7.53], "O15": [8.66, 6.51, 5.47], "O16": [3.49, 5.86, 12.77], "O17": [0.85, 2.41, 6.83], "O18": [4.83, 4.09, 11.11], "O19": [11.3, 9.47, 8.98], "O20": [5.11, 1.3, 1.24], "O21": [7.23, 9.46, 10.69], "O22": [4.6, -0.33, 10.94], "O23": [2.34, 4.78, 6.67], "O24": [6.36, 1.34, 4.34], "O25": [8.98, 1.95, 2.37], "O26": [11.36, -3.45, 5.2], "O27": [9.47, 0.13, 8.79], "O28": [1.27, 5.85, 9.19], "O29": [10.18, 9.02, 3.08], "O30": [7.47, 10.83, 1.96], "O31": [4.38, 6.94, 6.11], "O32": [2.37, 1.24, 0.44], "O33": [9.74, 6.92, 9.36], "O34": [5.02, 9.41, 8.68], "O35": [10.98, -0.19, 6.25], "O36": [11.0, 2.53, 9.35], "O37": [3.23, 0.76, 3.18], "O38": [2.44, 7.26, 3.02], "O39": [6.64, 6.77, 8.23], "O40": [6.85, 1.7, 10.5], "O41": [1.17, 6.44, 0.11], "O42": [11.4, 6.46, 3.01], "O43": [8.24, 9.14, 7.31], "O44": [4.02, 2.17, 5.59], "O45": [4.13, 6.34, 9.62], "O46": [10.5, 8.8, 11.59], "O47": [11.62, 3.65, 3.72], "O48": [10.12, 5.8, 12.34], "O49": [1.66, 9.56, 1.69], "O50": [8.98, 4.79, 3.36], "O51": [2.45, 3.23, 9.67], "O52": [2.2, -0.04, 7.03], "O53": [4.93, 9.97, 5.59], "O54": [4.92, 9.47, 2.63], "O55": [7.24, 1.13, 7.72], "O56": [1.97, 8.42, 8.15], "O57": [10.48, 4.89, 6.88], "O58": [6.31, 4.12, 5.04], "O59": [6.84, 8.33, 4.67], "O60": [0.95, 3.95, 12.55], "O61": [1.82, 8.77, -0.97], "O62": [6.85, 6.02, 11.0], "Y63": [6.01, 2.39, 6.48], "Y64": [12.11, 10.28, 11.99], "Y65": [0.63, 9.45, 6.77], "Y66": [9.24, 9.2, 9.6], "Y67": [9.89, -0.1, 2.38], "Y68": [11.25, 1.9, 5.21], "Y69": [2.97, 6.59, 7.81], "Y70": [7.95, 2.93, 3.99], "Y71": [4.27, 2.02, 10.8], "Y72": [4.12, 8.07, 4.18], "Y73": [10.21, 3.65, 1.7], "Y74": [6.04, 11.23, 9.72], "Y75": [6.54, 8.94, 1.12], "Y76": [1.57, 5.32, 2.31], "Y77": [12.02, 4.1, 8.07], "Y78": [7.13, 6.16, 3.88], "Y79": [2.92, 10.37, 9.27], "Y80": [4.12, 4.8, 5.22], "Y81": [8.73, 6.05, 7.61], "Y82": [3.48, 10.9, 1.71], "Y83": [4.79, 2.4, 3.14], "Y84": [0.05, 0.7, 8.11], "Y85": [0.46, 7.74, 9.99], "Y86": [3.21, 11.25, 5.59], "Y87": [0.73, 8.62, 3.51], "Y88": [3.0, 2.51, 7.56], "Y89": [2.8, 7.74, 0.74], "Y90": [7.24, 1.73, 0.84], "Y91": [6.44, 10.56, 4.01], "Y92": [8.85, 5.36, 10.76], "Y93": [1.61, 2.08, 2.36], "Y94": [0.57, 1.98, -0.86], "Y95": [9.12, 8.68, 5.16], "Y96": [5.59, 5.66, 12.82], "Y97": [9.82, 7.26, 1.63], "Y98": [5.84, 4.81, 9.26], "Y99": [2.65, 5.15, 10.88], "Y100": [10.55, 5.49, 4.78], "Y101": [6.04, 8.44, 6.84], "Y102": [8.75, 2.23, 9.43], "Y103": [8.59, 11.41, 6.92], "Y104": [5.78, 7.83, 10.08], "Cl105": [5.01, 6.1, 3.46]}}, "gap_in_hse06_ev": 5.1, "gap_in_r2scan_ev": 4.08, "levels": [{"charges": "+1/0", "above_valence_edge_in_hse06_ev": 4.47, "below_conduction_edge_in_hse06_ev": 0.63, "above_valence_edge_in_r2scan_ev": 3.65, "notes_on_hse06": ["Here a carrier lies mainly on the film's atoms beyond the defect's first neighbours at charge 0, in a trap that the film has anyway or that the defect made."]}, {"charges": "0/−1", "above_valence_edge_in_hse06_ev": 4.69, "below_conduction_edge_in_hse06_ev": 0.41, "above_valence_edge_in_r2scan_ev": 3.93, "notes_on_hse06": ["Here a carrier lies mainly on the film's atoms beyond the defect's first neighbours at charge 0, in a trap that the film has anyway or that the defect made."]}], "vertical_levels": [{"from_charge": "−1", "to_charge": "0", "above_valence_edge_in_hse06_ev": 3.81, "below_conduction_edge_in_hse06_ev": 1.29}], "states_in_hse06": [{"charge": "+1", "unpaired_electrons": 0, "lowest_of_the_charges_tried_at_fermi_levels": "below 4.47 eV", "formation_energy_in_hse06_ev": -0.93, "formation_energy_in_r2scan_ev": -0.07, "correction_included_in_hse06_ev": 0.18, "bonds_of_the_added_Cl": "Y at 2.55, Y at 2.68, Y at 2.70, Y at 2.76 Å", "unpaired_electrons_tried_in_either_method": [0], "starts": {"HSE06": 1, "r²SCAN": 7}, "largest_force_ev_per_angstrom": 0.031, "relaxed_positions_of_atoms_that_moved_over_0.15_angstrom": {"O18": [4.86, 4.07, 10.96], "Y72": [3.9, 8.29, 4.34], "Y78": [7.33, 6.18, 3.9], "Y80": [4.0, 4.64, 5.4], "Y96": [5.6, 5.46, 12.52], "Cl105": [4.88, 6.07, 3.21]}}, {"charge": "0", "unpaired_electrons": 1, "carriers": "some trapped elsewhere in the film", "lowest_of_the_charges_tried_at_fermi_levels": "above 4.47 eV and below 4.69 eV", "formation_energy_in_hse06_ev": 3.54, "formation_energy_in_r2scan_ev": 3.58, "bonds_of_the_added_Cl": "Y at 2.57, Y at 2.67, Y at 2.69, Y at 2.76 Å", "atoms_with_most_spin": [{"atom": "Y95", "spin": 0.23, "from_the_added_atom_angstrom": 5.3, "bonds": "O at 2.19, O at 2.21, O at 2.29, O at 2.36, O at 2.46, O at 2.48 Å"}, {"atom": "Y78", "spin": 0.22, "from_the_added_atom_angstrom": 2.6, "bonds": "O at 2.17, O at 2.23, O at 2.24, O at 2.28, Cl at 2.57, O at 2.89 Å"}, {"atom": "Y97", "spin": 0.14, "from_the_added_atom_angstrom": 5.3, "bonds": "O at 2.15, O at 2.21, O at 2.25, O at 2.26, O at 2.31 Å"}], "unpaired_electrons_tried_in_either_method": [1], "starts": {"HSE06": 3, "r²SCAN": 12}, "largest_force_ev_per_angstrom": 0.024, "relaxed_positions_of_atoms_that_moved_over_0.15_angstrom": {"O29": [10.33, 9.15, 2.97], "O58": [6.18, 3.98, 4.97], "Y72": [3.93, 8.28, 4.34], "Y78": [7.42, 6.31, 3.82], "Y80": [4.03, 4.64, 5.42], "Y96": [5.62, 5.5, 12.54], "Cl105": [4.93, 6.06, 3.24]}}, {"charge": "−1", "unpaired_electrons": 0, "carriers": "on or beside the defect", "lowest_of_the_charges_tried_at_fermi_levels": "above 4.69 eV", "formation_energy_in_hse06_ev": 8.23, "formation_energy_in_r2scan_ev": 7.52, "correction_included_in_hse06_ev": -0.02, "bonds_of_the_added_Cl": "Y at 2.57, Y at 2.66, Y at 2.69, Y at 2.77, Y at 3.27 Å", "other_minima": [{"uncorrected_energy_over_this_in_hse06_ev": -0.18, "unpaired_electrons": 0, "carriers": "some trapped elsewhere in the film"}, {"uncorrected_energy_over_this_in_hse06_ev": -0.12, "unpaired_electrons": 2, "carriers": "some trapped elsewhere in the film"}], "unpaired_electrons_tried_in_either_method": [0, 2], "starts": {"HSE06": 3, "r²SCAN": 17}, "largest_force_ev_per_angstrom": 0.012, "relaxed_positions_of_atoms_that_moved_over_0.15_angstrom": {"O3": [4.35, 1.0, 8.81], "O8": [2.09, 9.53, 4.96], "O11": [7.68, 7.34, 2.07], "O14": [4.97, 3.7, 7.64], "O22": [4.71, -0.45, 11.11], "O23": [2.51, 4.53, 7.04], "O38": [2.47, 7.49, 2.79], "Y72": [3.79, 8.18, 4.43], "Y73": [10.3, 3.75, 1.82], "Y76": [1.74, 5.41, 2.59], "Y78": [7.34, 6.19, 3.96], "Y80": [3.87, 4.62, 5.39], "Y88": [3.02, 2.4, 7.71], "Y96": [5.58, 5.48, 12.56], "Y100": [10.75, 5.58, 4.87], "Cl105": [4.88, 6.06, 3.26]}}]}